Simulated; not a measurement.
{"guest": "N", "face": "NiAl(110)", "about": "N on the face and between the atoms under it. That bears on whether it gathers at the face of a growing film of NiAl, or is buried in it. The face was cut from the crystal with a = 2.88 Å, with Al and Ni outermost.", "coverage": "4 N atoms in the cell, or 5.7 on each nm². One goes under the face while the others stay on their sites.", "method": "Plane-wave PAW DFT in VASP 6.6.1, with its usual datasets at 450 eV. rev-vdW-DF2 made the structures, from the proposals of the learned potential PET-MAD. RPBE, BEEF-vdW and r²SCAN+rVV10 are single points on those, with all lengths scaled to each one's own lattice. The face is an ideal one, in a small cell with no other defect, and energies are electronic unless they say otherwise. The slab is Al36Ni36, 10.3 Å thick with its lowest 24 atoms held, in a cell of 0.70 nm² by 23.7 Å. Its k-mesh is 3×3 for structures and 4×4 shifted for energies, which are extrapolated from a Gaussian smearing of 0.2 eV, and have a dipole correction. The slab's runs have no spin, and each state was tested for a magnet from one start in rev-vdW-DF2. Against rev-vdW-DF2's, lengths are +1.3% in RPBE, +0.7% in BEEF-vdW, -0.7% in r²SCAN+rVV10. A depth is measured from the surface that a ball of radius 4 Å traces as it rolls over the film's nuclei. An atom is on the face where that is negative, shallow down to 2.15 Å, and deep from there to 4.3 Å.", "search": "PET-MAD relaxed 64 layers on the lone atom's sites, and DFT 2 of them. The layer is the lowest whose atoms all stay apart and on the face. It was then lowered by 2 moves of a single atom each to a better site on the face. The atom that goes under is PET-MAD's most weakly bound, among those whose removal moves no other by over 0.9 Å, if there are any. PET-MAD relaxed 480 starts of that atom, on the face and under it, and found 101 minima that leave the other atoms on their sites. DFT relaxed the lowest few of each zone, and also started in up to three shallow holes where PET-MAD has no minimum. A zone's state is the lowest that ended there. Any structure in which whole planes of the film had slid was set aside, even if lower, since these values are for the unfaulted film. PET-MAD then tried 96 bands between near minima, and 48 pushes of the atom. A top is the highest saddle that DFT converged on the lowest route that was found between two states, and was followed down on both sides. A route may begin at any site on the face whose depth is less than −0.8 Å, since moves along the face are taken to be easier. A lower state or route may exist, and a hop this near the face needn't have the bulk's barrier. Last, as a test, each buried state with a film atom over 0.6 Å off its clean site was shaken at random, by about 0.08 Å an atom, and relaxed again. One such shake can miss an unstable state.", "known_errors": ["Our check against measurements, mostly quoted ones, had only lone atoms in pure metals, with no halogen and only two on a lattice site. It added the interstitials' zero-point energies. For the deepest H's energy against the enthalpy of solution in the bulk, in 14 cases (H), rev-vdW-DF2 was off by a mean 0.11 eV (24% of their mean size), and by 21% in the changes between them, which met our mark. The first figure is 42% in RPBE, 52% in BEEF-vdW and 23% in r²SCAN+rVV10. For the face's state against the deepest, beside the enthalpy of segregation, in 15 cases (C, S, Si and H), rev-vdW-DF2 was off by a mean 0.29 eV (23% of their mean size), and by 56% in the changes between them, which missed our mark. The first figure is 25% in RPBE, 25% in BEEF-vdW and 30% in r²SCAN+rVV10. Those on a lattice site were off by 0.70 eV (50%) and 0.75 eV (79%), against measurements that we had marked beforehand as weak.", "For the barriers against measured ones, most of which are of diffusion in the bulk and were set beside the inner hop's, in 15 cases (C, H, N and O), rev-vdW-DF2 was off by a mean 0.24 eV (18% of their mean size), and by 34% in the changes between them, which missed our mark. The first figure is 17% in RPBE, 19% in BEEF-vdW and 19% in r²SCAN+rVV10.", "In random samples, the differences between a case's states and tops moved by a mean 0.01 eV (1% of their mean size) and at most 0.10 eV, in 174 cases, with two more k-points each way in rev-vdW-DF2. Lone atoms' formation energies then moved by a mean 0.01 eV (1% of their mean size) and at most 0.14 eV, in 171 cases. The Bader charges' grid wasn't tested.", "Our DFT code, a second code with its own datasets, differed on the energies between states and tops by a mean 0.02 eV (1% of their mean size) and at most 0.14 eV, in 122 cases, and in r²SCAN+rVV10 by a mean 0.02 eV (1% of their mean size) and at most 0.15 eV, in 122 cases. It didn't repeat the formation energies.", "On lattice sites, a larger slab moved those differences in rev-vdW-DF2 by a mean 0.11 eV (13% of their mean size) and at most 0.53 eV, in 18 cases, and the formation energies by a mean 0.09 eV (5% of their mean size) and at most 0.59 eV, in 20 cases.", "Between the atoms, a larger slab moved those differences in rev-vdW-DF2 by a mean 0.08 eV (4% of their mean size) and at most 0.37 eV, in 9 cases, and the formation energies by a mean 0.05 eV (4% of their mean size) and at most 0.20 eV, in 9 cases.", "With three times the starts, on the same potential, 1 of 119 states and 1 of 15 tops were new or over 0.05 eV lower."], "states": {"on the face": {"mean_formation_energy_eV": {"from": "NH3 less 3/2 H2, in the gas", "rev-vdW-DF2": 0.66, "RPBE": 1.07, "BEEF-vdW": 0.81, "r²SCAN+rVV10": 0.78, "range": "0.41 eV, 49% of their mean size", "signs": "agree"}, "in_rev-vdW-DF2": {"depth_Å": -1.13, "height_over_the_clean_face's_outermost_atoms_Å": 0.82, "nearest_neighbours_Å": {"Ni": [1.82], "Al": [1.83, 1.84]}, "nearest_other_guest_Å": 3.12, "bader_charge_e": -1.68, "largest_move_of_a_film_atom_Å": 0.71, "strain_energy_of_the_film_without_its_guests_on_the_structures_mesh_eV": 1.84, "wavenumbers_cm-1": "409 501 665", "it_and_its_neighbours_Å": "N 0.00 0.00 0.82; Ni -1.36 -0.49 -0.29; Al 0.27 1.68 0.15; Al 1.12 -1.30 0.17; N -3.46 1.69 0.88; N 2.09 2.24 0.26; N -1.69 -3.52 0.92"}}, "shallow": {"energy_over_that_on_the_face_eV": {"rev-vdW-DF2": 0.38, "RPBE": 0.6, "BEEF-vdW": 0.61, "r²SCAN+rVV10": 0.44, "range": "0.23 eV, 45% of their mean size", "signs": "agree"}, "in_rev-vdW-DF2": {"depth_Å": 1.67, "height_over_the_clean_face's_outermost_atoms_Å": -1.58, "nearest_neighbours_Å": {"Ni": [1.9, 1.9], "Al": [1.95, 1.96, 2.01]}, "nearest_other_guest_Å": 2.77, "bader_charge_e": -1.95, "largest_move_of_a_film_atom_Å": 0.48, "strain_energy_of_the_film_without_its_guests_on_the_structures_mesh_eV": 2.13, "wavenumbers_cm-1": "374 525 636", "it_and_its_neighbours_Å": "N 0.00 0.00 -1.58; Ni -0.61 1.71 -2.13; Ni 0.59 -1.72 -2.13; Al 1.80 0.60 -2.03; Al -1.83 -0.62 -1.90; Al -0.15 -0.06 0.42; N 1.14 -1.26 0.94; N -1.99 -0.70 0.22; N 0.03 1.67 0.98"}}, "deep": {"energy_over_that_on_the_face_eV": {"rev-vdW-DF2": 0.36, "RPBE": 0.61, "BEEF-vdW": 0.6, "r²SCAN+rVV10": 0.45, "range": "0.25 eV, 50% of their mean size", "signs": "agree"}, "in_rev-vdW-DF2": {"depth_Å": 2.48, "height_over_the_clean_face's_outermost_atoms_Å": -2.2, "nearest_neighbours_Å": {"Ni": [1.89, 1.89], "Al": [1.9, 1.93, 1.97]}, "nearest_other_guest_Å": 3.16, "bader_charge_e": -1.99, "largest_move_of_a_film_atom_Å": 0.88, "strain_energy_of_the_film_without_its_guests_on_the_structures_mesh_eV": 2.85, "wavenumbers_cm-1": "430 543 648", "it_and_its_neighbours_Å": "N 0.00 0.00 -2.20; Ni 0.74 -1.71 -1.93; Ni -0.53 1.80 -1.97; Al -1.78 -0.60 -1.90; Al 0.01 0.02 -4.13; Al 1.86 0.63 -2.06; N 1.20 -1.22 0.98; N -1.87 -0.65 0.26; N 0.11 1.71 1.03"}}}, "barriers": {"rates": "By transition-state theory for one atom, at kT/h over the highest in free energy of the top and the two states, with no tunnelling or count of equivalent paths. Only that atom vibrates, harmonically and as in rev-vdW-DF2, with modes under 50 cm⁻¹ raised to that. At a top it has the two modes across its own motion.", "°C": [200, 300, 400], "from the face to the shallow state": {"route": "PET-MAD's route has 3 saddles, of which DFT tried the highest 3. DFT tried the tops of 3 routes.", "inward": {"barrier_eV": {"rev-vdW-DF2": 1.36, "RPBE": 1.58, "BEEF-vdW": 1.56, "r²SCAN+rVV10": 1.41, "range": "0.22 eV, 15% of their mean size"}, "rev-vdW-DF2_zero_point_change_to_the_top_eV": -0.03, "rev-vdW-DF2_prefactor_at_300_°C_per_s": "7.7e+12", "log10_rate_constant_per_s": {"rev-vdW-DF2": [-1.3, 1.2, 3.0], "RPBE": [-3.7, -0.8, 1.3], "BEEF-vdW": [-3.5, -0.6, 1.4], "r²SCAN+rVV10": [-1.9, 0.7, 2.6], "range": [2.4, 2.0, 1.7]}}, "outward": {"barrier_eV": {"rev-vdW-DF2": 0.97, "RPBE": 0.98, "BEEF-vdW": 0.95, "r²SCAN+rVV10": 0.97, "range": "0.03 eV, 3% of their mean size"}, "rev-vdW-DF2_zero_point_change_to_the_top_eV": -0.02, "rev-vdW-DF2_prefactor_at_300_°C_per_s": "7.4e+12", "log10_rate_constant_per_s": {"rev-vdW-DF2": [2.7, 4.5, 5.8], "RPBE": [2.7, 4.5, 5.7], "BEEF-vdW": [3.0, 4.7, 6.0], "r²SCAN+rVV10": [2.8, 4.6, 5.8], "range": [0.3, 0.2, 0.3]}}, "top_in_rev-vdW-DF2": {"depth_Å": 1.08, "height_over_the_clean_face's_outermost_atoms_Å": -1.0, "nearest_neighbours_Å": {"Ni": [1.86, 1.87], "Al": [1.89, 1.91]}, "nearest_other_guest_Å": 2.95, "bader_charge_e": -1.79, "largest_move_of_a_film_atom_Å": 1.1, "strain_energy_of_the_film_without_its_guests_on_the_structures_mesh_eV": 2.83, "wavenumbers_cm-1": "540 599", "it_and_its_neighbours_Å": "N 0.00 0.00 -1.00; Ni 0.88 0.92 -2.36; Ni -1.42 -0.28 0.19; Al -0.79 -1.23 -2.19; Al 1.29 -0.41 0.35; N 1.48 1.16 1.28; N -1.90 1.45 0.87; N -0.19 3.57 0.17"}, "minima_on_its_two_sides_in_rev-vdW-DF2": {"outer": {"is": "shallow", "depth_Å": 0.74, "eV_against_the_top_on_the_structures_mesh": -0.78}, "inner": {"is": "shallow", "depth_Å": 1.08, "eV_against_the_top_on_the_structures_mesh": -0.51}}}, "from the shallow state to the deep state": {"route": "PET-MAD had no route, so DFT searched from the straight line between the two states.", "inward": {"barrier_eV": {"rev-vdW-DF2": 0.07, "RPBE": 0.09, "BEEF-vdW": 0.09, "r²SCAN+rVV10": 0.08, "range": "0.02 eV, of values near zero"}, "rev-vdW-DF2_zero_point_change_to_the_top_eV": -0.02, "rev-vdW-DF2_prefactor_at_300_°C_per_s": "7.0e+12", "log10_rate_constant_per_s": {"rev-vdW-DF2": [12.3, 12.4, 12.5], "RPBE": [12.1, 12.3, 12.4], "BEEF-vdW": [12.0, 12.2, 12.3], "r²SCAN+rVV10": [12.1, 12.3, 12.4], "range": [0.3, 0.2, 0.2]}}, "outward": {"barrier_eV": {"rev-vdW-DF2": 0.09, "RPBE": 0.08, "BEEF-vdW": 0.1, "r²SCAN+rVV10": 0.07, "range": "0.03 eV, of values near zero"}, "rev-vdW-DF2_zero_point_change_to_the_top_eV": -0.02, "rev-vdW-DF2_prefactor_at_300_°C_per_s": "7.7e+12", "log10_rate_constant_per_s": {"rev-vdW-DF2": [12.1, 12.3, 12.4], "RPBE": [12.3, 12.4, 12.5], "BEEF-vdW": [12.0, 12.2, 12.3], "r²SCAN+rVV10": [12.4, 12.5, 12.6], "range": [0.4, 0.3, 0.3]}}, "top_in_rev-vdW-DF2": {"depth_Å": 2.05, "height_over_the_clean_face's_outermost_atoms_Å": -1.93, "nearest_neighbours_Å": {"Ni": [1.88, 1.88], "Al": [1.93, 1.97, 2.08]}, "nearest_other_guest_Å": 2.93, "bader_charge_e": -2.04, "largest_move_of_a_film_atom_Å": 0.52, "strain_energy_of_the_film_without_its_guests_on_the_structures_mesh_eV": 2.41, "wavenumbers_cm-1": "543 684", "it_and_its_neighbours_Å": "N 0.00 0.00 -1.93; Ni -0.55 1.79 -2.04; Ni 0.71 -1.74 -2.02; Al -1.82 -0.62 -1.93; Al 1.86 0.63 -2.05; Al 0.00 0.00 -4.01; N 1.18 -1.23 0.90; N -1.92 -0.67 0.17; N 0.08 1.68 0.95"}, "minima_on_its_two_sides_in_rev-vdW-DF2": {"outer": {"is": "shallow", "depth_Å": 1.67, "eV_against_the_top_on_the_structures_mesh": -0.07}, "inner": {"is": "deep", "depth_Å": 2.48, "eV_against_the_top_on_the_structures_mesh": -0.09}}}}, "run_times": ["rev-vdW-DF2 single points on a crystal at several volumes in VASP (2 atoms): 381 s on 16 vCPUs (AMD EPYC).", "RPBE single points on a crystal at several volumes in VASP (2 atoms): 28 s on 16 vCPUs (AMD EPYC).", "BEEF-vdW single points on a crystal at several volumes in VASP (2 atoms): 385 s on 16 vCPUs (AMD EPYC).", "r²SCAN+rVV10 single points on a crystal at several volumes in VASP (2 atoms): 86 s on 16 vCPUs (AMD EPYC).", "a search with the learned potential PET-MAD, 15 runs (72 to 76 atoms): 24 to 4,716 s each on 16 vCPUs (AMD EPYC, Intel Xeon).", "rev-vdW-DF2 relaxation of a slab in VASP, with the learned potential PET-MAD choosing the steps, 29 runs (72 to 76 atoms): 460 to 2,056 s each on 16 vCPUs (AMD EPYC, Intel Xeon).", "rev-vdW-DF2 single point on a slab in VASP, with Bader's charges by critic2, 11 runs (72 to 76 atoms): 453 to 1,131 s each on 16 vCPUs (AMD EPYC, Intel Xeon).", "RPBE, BEEF-vdW and r²SCAN+rVV10 single points on a slab in VASP, 9 runs (72 to 76 atoms): 2,386 to 5,369 s each on 16 vCPUs (AMD EPYC, Intel Xeon).", "rev-vdW-DF2 test for spin in VASP (72 atoms): 1,270 s on 16 vCPUs (AMD EPYC).", "rev-vdW-DF2 test for spin, force constants of a guest, and single point without it in VASP, 8 runs (76 atoms): 1,873 to 3,426 s each on 16 vCPUs (AMD EPYC, Intel Xeon).", "rev-vdW-DF2 search for a saddle in VASP, with the learned potential PET-MAD choosing the steps, 13 runs (76 atoms): 1,206 to 3,253 s each on 16 vCPUs (AMD EPYC, Intel Xeon).", "rev-vdW-DF2 relaxations from a saddle's two sides in VASP, with the learned potential PET-MAD choosing the steps, 3 runs (76 atoms): 2,290 to 3,095 s each on 16 vCPUs (AMD EPYC, Intel Xeon).", "rev-vdW-DF2 band between two minima in VASP, with the learned potential PET-MAD choosing the steps, 2 runs (76 atoms): 2,924 to 9,509 s each on 32 vCPUs (AMD EPYC, Intel Xeon).", "rev-vdW-DF2 relaxation of a molecule, and its single points in four functionals, in VASP, 2 runs (2 to 4 atoms): 132 to 197 s each on 16 vCPUs (AMD EPYC, Intel Xeon)."]}